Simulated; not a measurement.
{"material": "amorphous Si₄₁Te₅₉", "family": "selector and phase-change alloys", "design": {"base": "Te", "second": "Si", "second_percent": 41, "third": null, "third_percent": 0, "fourth": null, "fourth_percent": 0}, "nominal_atomic_percent": {"Si": 41.0, "Te": 59.0}, "method": "One cell of this glass, which learned potentials quenched from the melt and DFT then relaxed. One cell's values scatter about the glass's. The melts were cooled under a load, which was chosen to bring six trial glasses near their measured densities. So fast a quench leaves more disorder than a real glass has, and the composition may really crystallise or unmix. VASP then calculated the cells in r²SCAN+rVV10 at one k-point, without spin. A cell counts as relaxed if no force is over 0.15 eV/Å. A learned potential proposes how the ions follow a strain or a field, and directions in which it slides are pinned. That can leave one cell's modulus a fifth too high. The moduli are Voigt's averages, an upper bound. Neighbours are counted within 0.4 Å of the sum of their covalent radii but not across four-membered rings, and their means are over the atoms. The mean bond length averages each kind of bond's median. The formation energy is from the elements' crystals and molecules, whose runs had their own cutoff and k-meshes, with no correction. The electrons' responses are plain r²SCAN's. The spectrum is of independent electrons on a finer mesh, with the empty bands raised by HSE06's shift. Tauc's line is fitted where α is 100,000 to 400,000 per cm. The index is at 1550 nm, from that spectrum alone. The index leaves out the defects' absorption, below the Tauc gap or under 0.25 eV in r²SCAN. A nearly gapless cell's index can be a fifth from the others'.", "check_against_measurements": {"summary": "Against measurements on chalcogenide films and glasses, this method's mean error, and its root-mean-square error in a change, were: density 3% low and 4% (32 cases, and 1 with no value); Young's modulus 14% low and 20% (32 cases); index 7% high and 11% (18 cases); dielectric constant κ 4% high and 24% (8 cases, and 2 with no value); Tauc gap 22% low and 29% (27 cases). Over amorphous materials of all sorts, they were 1% high and 2% for 50 bond lengths, and 1% high and 13% for 53 coordination numbers. Between like materials the Tauc gap did no better than predicting no change. There were too few cases to judge dielectric constant κ. No formation energy or thermal conductivity was compared.", "properties": {"density": {"bar": "met", "least_change_taken_as_resolved": "10%"}, "Young's modulus": {"bar": "missed, with an error in a change of 20%, against a bar of 13% and 44% for predicting no change", "least_change_taken_as_resolved": "22%"}, "refractive index": {"bar": "missed, with an error in a change of 11%, against a bar of 3.5% and 22% for predicting no change", "least_change_taken_as_resolved": "13%"}, "mean bond length": {"bar": "missed, with an error in a change of 2.7% among films, against a bar of 2% and 22% for predicting no change", "least_change_taken_as_resolved": "4%"}, "mean coordination number": {"bar": "missed, with an error in a change of 13% (15% among films), against a bar of 10% and 69% for predicting no change", "least_change_taken_as_resolved": "17%"}}, "failed": {"Tauc gap, between like materials": "an error in a change of 29%, against a bar of 9% and 24% for predicting no change"}}, "atoms_in_the_cell": {"Si": 41, "Te": 59}, "density_g_per_cm3": 4.107, "youngs_modulus_gpa": 19.823, "mean_coordination": 2.84, "mean_bond_length_angstrom": 2.51, "formation_energy_ev_per_atom": 0.034, "static_dielectric_constant": 12.33, "refractive_index": 2.971, "tauc_gap_ev": 1.259, "bulk_modulus_gpa": 14.798, "shear_modulus_gpa": 7.763, "electronic_dielectric_constant": 8.749, "hse06_gap_between_levels_at_gamma_ev": 0.824, "failures": [], "structure_from_the_learned_potential": {"cubic_cell_side_angstrom": 15.16, "positions_angstrom": {"Si": [[7.248, 6.131, 2.124], [0.123, 7.623, 9.226], [6.84, 9.72, 9.14], [12.735, 6.761, 12.549], [5.12, 11.245, 15.114], [0.309, 0.009, 10.253], [5.249, 14.278, 14.063], [13.905, 8.233, 11.127], [7.578, 4.2, 0.842], [1.093, 11.251, 5.777], [9.053, 2.609, 1.89], [8.462, 10.503, 7.615], [6.318, 7.963, 0.807], [1.229, 7.055, 13.287], [10.039, 10.94, 10.783], [0.374, 1.977, 3.363], [14.89, 13.02, 12.755], [13.019, 12.318, 11.454], [6.212, 1.262, 10.812], [14.215, 13.523, 3.564], [8.307, 4.941, 6.744], [9.236, 2.376, 4.222], [0.487, 5.33, 8.807], [2.72, 6.675, 11.461], [7.133, 1.88, 5.058], [6.557, 1.063, 14.567], [14.875, 5.233, 5.174], [6.376, 3.962, 5.792], [4.648, 7.648, 14.274], [14.399, 0.277, 2.192], [14.366, 0.035, 13.499], [10.888, 14.409, 2.57], [0.44, 14.845, 0.283], [7.904, 7.272, 6.876], [1.198, 14.824, 6.374], [4.146, 14.495, 11.961], [14.893, 8.543, 7.031], [6.696, 2.372, 8.753], [7.829, 0.629, 1.376], [12.233, 0.755, 1.37], [9.688, 7.16, 0.001]], "Te": [[3.955, 1.832, 11.769], [13.987, 10.907, 6.845], [13.636, 3.852, 8.758], [13.214, 7.027, 5.822], [12.136, 12.261, 2.94], [10.461, 0.249, 4.831], [2.519, 1.047, 0.316], [5.539, 5.636, 4.014], [8.236, 9.342, 11.263], [1.269, 1.299, 8.336], [2.363, 0.912, 4.529], [8.676, 5.2, 13.909], [1.022, 11.964, 3.346], [10.798, 12.383, 12.709], [2.532, 6.896, 0.261], [13.726, 7.114, 1.611], [6.851, 8.568, 4.895], [9.634, 12.414, 8.772], [13.232, 14.092, 9.65], [1.763, 5.262, 6.627], [11.974, 6.074, 8.869], [8.077, 1.464, 12.553], [8.983, 13.566, 1.179], [3.955, 13.319, 0.827], [0.337, 12.277, 15.059], [2.193, 4.457, 10.415], [10.339, 4.334, 5.387], [4.823, 11.064, 9.294], [1.371, 3.535, 1.645], [4.24, 9.882, 13.189], [13.921, 14.348, 5.939], [5.095, 6.223, 12.233], [11.474, 3.17, 1.401], [5.836, 13.938, 10.165], [1.968, 8.889, 5.889], [10.907, 5.503, 11.419], [2.476, 8.469, 9.711], [14.597, 5.261, 13.314], [7.224, 0.467, 7.152], [2.608, 12.845, 7.034], [0.147, 9.322, 12.936], [7.708, 11.237, 5.376], [13.823, 2.966, 4.946], [4.756, 3.662, 7.703], [10.046, 8.528, 7.375], [6.938, 12.425, 13.745], [5.216, 9.86, 2.078], [8.593, 4.0, 9.083], [5.393, 3.219, 0.047], [0.072, 1.808, 11.963], [9.744, 6.569, 2.465], [8.266, 9.212, 14.998], [6.154, 7.341, 8.665], [11.947, 0.103, 14.091], [6.055, 0.519, 3.232], [0.713, 6.117, 3.057], [12.502, 10.11, 10.03], [11.883, 8.239, 14.454], [1.8, 13.219, 11.154]]}}, "structure_relaxed_by_dft": {"cubic_cell_side_angstrom": 15.197, "positions_angstrom": {"Si": [[7.277, 6.117, 2.158], [0.114, 7.612, 9.266], [6.856, 9.732, 9.197], [12.754, 6.736, 12.538], [5.134, 11.267, 0.005], [0.333, 15.177, 10.238], [5.201, 14.316, 14.154], [13.95, 8.2, 11.144], [7.602, 4.2, 0.871], [1.124, 11.293, 5.792], [9.056, 2.585, 1.88], [8.509, 10.495, 7.694], [6.322, 7.95, 0.856], [1.241, 7.022, 13.332], [10.067, 10.948, 10.864], [0.352, 2.028, 3.345], [14.947, 13.07, 12.799], [13.093, 12.358, 11.479], [6.161, 1.327, 10.836], [14.27, 13.579, 3.548], [8.341, 4.945, 6.719], [9.232, 2.367, 4.21], [0.477, 5.332, 8.812], [2.739, 6.688, 11.505], [7.13, 1.893, 5.051], [6.541, 1.066, 14.559], [14.88, 5.271, 5.154], [6.401, 3.996, 5.765], [4.67, 7.66, 14.34], [14.449, 0.299, 2.185], [14.421, 0.044, 13.525], [10.941, 14.486, 2.583], [0.459, 14.907, 0.275], [7.978, 7.277, 6.908], [1.262, 14.888, 6.355], [4.139, 14.619, 12.046], [14.948, 8.574, 7.11], [6.662, 2.383, 8.741], [7.825, 0.64, 1.327], [12.281, 0.775, 1.373], [9.691, 7.169, 15.169]], "Te": [[3.924, 1.914, 11.824], [14.112, 10.979, 6.983], [13.68, 3.812, 8.753], [13.256, 7.09, 5.851], [12.178, 12.327, 2.957], [10.514, 0.274, 4.85], [2.544, 1.054, 0.321], [5.499, 5.621, 3.995], [8.281, 9.334, 11.329], [1.35, 1.272, 8.348], [2.37, 0.995, 4.518], [8.655, 5.194, 13.948], [0.961, 11.911, 3.342], [10.882, 12.405, 12.758], [2.553, 6.882, 0.275], [13.638, 7.149, 1.544], [6.946, 8.552, 4.91], [9.643, 12.422, 8.859], [13.274, 14.13, 9.663], [1.735, 5.298, 6.601], [11.966, 5.989, 8.897], [8.069, 1.5, 12.558], [9.033, 13.641, 1.186], [3.975, 13.319, 0.92], [0.354, 12.324, 15.096], [2.223, 4.486, 10.398], [10.34, 4.372, 5.309], [4.849, 11.089, 9.344], [1.353, 3.607, 1.652], [4.211, 9.9, 13.287], [14.03, 14.358, 5.949], [5.131, 6.281, 12.261], [11.479, 3.18, 1.389], [5.871, 14.006, 10.31], [1.991, 8.928, 5.952], [10.94, 5.406, 11.439], [2.433, 8.494, 9.762], [14.626, 5.252, 13.337], [7.107, 0.451, 7.131], [2.687, 12.903, 6.979], [0.113, 9.279, 12.994], [7.893, 11.183, 5.396], [13.807, 3.009, 4.885], [4.779, 3.742, 7.699], [10.107, 8.518, 7.485], [6.921, 12.474, 13.827], [5.225, 9.866, 2.111], [8.648, 3.916, 9.029], [5.413, 3.225, 0.065], [0.054, 1.803, 11.946], [9.813, 6.581, 2.43], [8.247, 9.223, 15.086], [6.209, 7.336, 8.681], [11.993, 0.134, 14.119], [6.041, 0.562, 3.2], [0.589, 6.181, 2.989], [12.549, 10.144, 10.103], [11.821, 8.286, 14.356], [1.781, 13.216, 11.152]]}}, "run_times": ["melt and quench on a learned NEP in LAMMPS, and an anneal on PET-MAD-S 1.6, 6 runs (100 atoms): 1,072 to 1,658 s each on 4 vCPUs (AMD EPYC).", "r²SCAN+rVV10 relaxation in VASP, 6 runs (100 atoms): 478 to 1,079 s each on 16 vCPUs (AMD EPYC, Intel Xeon).", "r²SCAN response to a field in VASP, 4 runs (100 atoms): 1,056 to 3,291 s each on 16 vCPUs (AMD EPYC, Intel Xeon).", "r²SCAN+rVV10 force constants in VASP, 4 runs (100 atoms): 645 to 899 s each on 16 vCPUs (AMD EPYC, Intel Xeon).", "r²SCAN+rVV10 elastic constants in VASP, 6 runs (100 atoms): 870 to 4,505 s each on 16 vCPUs (AMD EPYC, Intel Xeon).", "HSE06 levels in VASP, 4 runs (100 atoms): 156 to 203 s each on 16 vCPUs (AMD EPYC, Intel Xeon).", "r²SCAN optical spectrum in VASP, 4 runs (100 atoms): 516 to 757 s each on 16 vCPUs (AMD EPYC, Intel Xeon)."]}